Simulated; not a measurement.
{"formula": "Mg14NiMnO16", "space_group": "Pmmm", "property": "magnetic ordering temperature, exchange couplings and magnons", "method": {"name": "r²SCAN linear response, with a classical Monte Carlo", "program": "The DFT code and UppASD 6.0.2"}, "notes": ["The spins are turned slightly, with all the electrons free to relax, and the energy is mapped on E = −Σ J e·e over pairs of unit vectors, so a positive J favours parallel spins.", "The magnons are from linear spin-wave theory without anisotropy.", "The response leaves out the U with which the crystal was relaxed.", "The Curie–Weiss temperature is much rougher than an ordering temperature, and can have the wrong sign where couplings compete.", "A coupling's neighbours are the number of such pairs that an atom of its first site has, on average.", "The remaining notes are on the crystal's structure and ground state.", "In our tests on oxides, the gap in r²SCAN with a U missed measured ones by 0.5 eV on average, and was about as often too wide as too narrow.", "r²SCAN+U can choose the wrong magnetic order, or give one to a crystal that really has none."], "caution": "Some of these results are doubtful; see the notes after them.", "structure": {"cell": {"a": 4.22, "b": 8.442, "c": 8.441}, "sites": [["Mg", "1a", 0, 0, 0], ["Mg", "1e", 0, 0.5, 0], ["Mg", "2o", 0.5, 0.2495, 0], ["Mg", "2p", 0.5, 0.2467, 0.5], ["Mg", "2s", 0.5, 0, 0.2511], ["Mg", "2t", 0.5, 0.5, 0.2481], ["Mg", "4u", 0, 0.2483, 0.2497], ["Ni", "1c", 0, 0, 0.5], ["Mn", "1g", 0, 0.5, 0.5], ["O", "1b", 0.5, 0, 0], ["O", "1d", 0.5, 0, 0.5], ["O", "1f", 0.5, 0.5, 0], ["O", "1h", 0.5, 0.5, 0.5], ["O", "2m", 0, 0.2488, 0], ["O", "2n", 0, 0.2444, 0.5], ["O", "2q", 0, 0, 0.248], ["O", "2r", 0, 0.5, 0.2431], ["O", "4v", 0.5, 0.25, 0.2508]], "relaxed_in": "r²SCAN+U (U = 2.4 eV on Ni and 1.7 eV on Mn)", "starting_structure": "a calculated one from the Materials Project"}, "values": {"neel_temperature_K": 159, "mean_field_temperature_K": 377, "curie_weiss_temperature_K": -263, "model_keeps_the_order": true, "magnon_bandwidth_meV": 121, "fastest_magnon_speed_km_per_s": 21, "slowest_magnon_speed_km_per_s": 0.91, "mean_spins_with_what_they_induce_μB": {"Ni": 1.87, "Mn": 4.9}, "chief_couplings": [{"pair": "Ni–Ni", "distance_Å": 4.22, "neighbours": 2, "spins": "opposed", "J_meV": -28.3}, {"pair": "Ni–Ni", "distance_Å": 8.44, "neighbours": 4, "spins": "parallel", "J_meV": 1.0}, {"pair": "Ni–Ni", "distance_Å": 8.44, "neighbours": 2, "spins": "parallel", "J_meV": 0.0}, {"pair": "Mn–Mn", "distance_Å": 4.22, "neighbours": 2, "spins": "opposed", "J_meV": -15.8}, {"pair": "Ni–Mn", "distance_Å": 4.22, "neighbours": 2, "spins": "opposed", "J_meV": -25.0}]}, "ground_state": {"method": "r²SCAN+U", "program": "dft", "energy_above_hull_meV_per_atom": 7, "magnetic_order": "antiferromagnetic"}, "notes_on_the_results": {"notes": ["In this calculation it is an insulator.", "All of one atom's couplings add up to: Ni +110, Mn +81.7 meV. In such a sum each counts as positive where it favours this order. The model fades them out between 7 and 14 Å, and each sum is of the faded ones, though the chief couplings are given whole. In the model, parallel spins lie 94 meV per spin above this order, with the structure held.", "In the model this order is stable against every small turn, so no spiral, canting or other order lies lower.", "In one direction its order has next to no stiffness, since its layers or chains are hardly coupled or since couplings cancel, and a lone layer or chain of such spins never quite orders. So the Monte Carlo's figure is only an estimate: the temperature at which the order spreads across the finite sample that was simulated, or across one of its layers. Whether and where the real crystal orders would depend on its anisotropy and on quantum fluctuations, which are left out.", "The response is on a k-mesh of 36 points, with a smearing of 0.05 eV.", "With the same couplings, quantum spins that all had one S would have mean-field and Curie–Weiss temperatures (S + 1)/S times as large as these classical ones. But the model's moments differ in size, and if the real spins do too, no such factor holds.", "For Cr, Mn, Fe and Ni, r²SCAN's couplings are usually too strong (judging by Alaei et al., arXiv:2504.15764). Classical spins order too low, which partly hides that in the temperature.", "The remaining notes are on the crystal's structure and ground state.", "The lowest calculated mixture of competing phases rests on the fitted energy of Ni, with which that metal's compounds are usually off by 0.1 eV for each of its atoms, and seldom by over 0.3. Alloys and other metal-rich compounds of Ni are left out in r²SCAN+U, and one of them might lower the mixture."]}, "run_times": {"this_property": ["r²SCAN single point (64 atoms, 36 k-points, spin-polarised, light settings): 17 s on 16 vCPUs (Intel Xeon).", "r²SCAN single point with exchange couplings (64 atoms, 36 k-points, spin-polarised): 6.9 min on 16 vCPUs (Intel Xeon).", "UppASD, classical Heisenberg Monte Carlo temperature scan with the model's ground state and spin waves (4 spins and 156 couplings per cell, supercells of some thousands of spins): 2.9 min on 2 vCPUs (AMD EPYC).", "Together these used 2.0 vCPU-hours."]}}